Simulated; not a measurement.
{"material": "amorphous Zn₄₂Ge₂₅In₁₇Al₁₆ oxide", "family": "amorphous oxide semiconductors", "design": {"base": "Zn", "second": "Ge", "second_percent": 25, "third": "In", "third_percent": 17, "fourth": "Al", "fourth_percent": 16}, "nominal_atomic_percent": {"Al": 6.63, "Ge": 10.35, "In": 7.04, "O": 58.59, "Zn": 17.39}, "method": "One cell of this glass, which learned potentials quenched from the melt and DFT then relaxed. One cell's values scatter about the glass's. Springs kept the hot anions from pairing. So fast a quench leaves more disorder than a real glass has, and the composition may really crystallise or unmix. VASP then calculated the cells in r²SCAN+rVV10 at one k-point, without spin. A cell counts as relaxed if no force is over 0.15 eV/Å. A learned potential proposes how the ions follow a strain or a field, and directions in which it slides are pinned. That can leave one cell's modulus a fifth too high. The moduli are Voigt's averages, an upper bound. Neighbours are counted within 1.32 times the cation's usual distance to its three nearest anions, and their means are over the cations. The mean bond length averages each kind of bond's median. The formation energy is from the elements' crystals and molecules, whose runs had their own cutoff and k-meshes, with no correction. The electrons' responses are plain r²SCAN's. The spectrum is of independent electrons on a finer mesh, with the empty bands raised by HSE06's shift. Tauc's line is fitted where α is 30,000 to 200,000 per cm, and no gap is given where it ends well below the cells' lowest transitions. The index is at 633 nm, from ε∞ in a finite field, with that spectrum's dispersion.", "check_against_measurements": {"summary": "Against measurements on dense films and bulk glasses of oxides and oxynitrides, this method's mean error, and its root-mean-square error in a change, were: density 1% low and 5% (45 cases); Young's modulus 18% low and 21% (29 cases); index 1% high and 3% (34 cases); dielectric constant κ 3% low and 37% (76 cases); Tauc gap 13% low and 23% (31 cases, and 1 with no value). Over amorphous materials of all sorts, they were 1% high and 2% for 50 bond lengths, and 1% high and 13% for 53 coordination numbers. No formation energy or thermal conductivity was compared.", "properties": {"density": {"bar": "met", "least_change_taken_as_resolved": "12%"}, "Young's modulus": {"bar": "missed, with an error in a change of 21% (23% among films), against a bar of 11% and 64% for predicting no change", "least_change_taken_as_resolved": "26%"}, "refractive index": {"bar": "missed, with an error in a change of 4.1% among films, against a bar of 3.5% and 19% for predicting no change", "least_change_taken_as_resolved": "7%"}, "dielectric constant κ": {"bar": "missed, with an error in a change of 37% (45% among films), against a bar of 15% and 90% for predicting no change", "least_change_taken_as_resolved": "57%"}, "mean bond length": {"bar": "missed, with an error in a change of 2.7% among films, against a bar of 2% and 22% for predicting no change", "least_change_taken_as_resolved": "4%"}, "mean coordination number": {"bar": "missed, with an error in a change of 13% (15% among films), against a bar of 10% and 69% for predicting no change", "least_change_taken_as_resolved": "17%"}}}, "atoms_in_the_cell": {"Al": 7, "Ge": 11, "In": 7, "O": 61, "Zn": 18}, "density_g_per_cm3": 5.023, "youngs_modulus_gpa": 85.794, "mean_coordination": 4.442, "mean_bond_length_angstrom": 1.932, "formation_energy_ev_per_atom": -1.935, "bulk_modulus_gpa": 77.635, "shear_modulus_gpa": 32.601, "failures": [], "structure_from_the_learned_potential": {"cubic_cell_side_angstrom": 10.944, "positions_angstrom": {"Al": [[7.812, 7.578, 5.458], [2.947, 0.238, 6.979], [3.112, 10.762, 10.158], [2.071, 6.617, 7.886], [4.733, 8.086, 6.5], [7.74, 1.874, 8.803], [7.049, 7.052, 0.58]], "Ge": [[9.528, 8.755, 10.685], [6.111, 10.405, 7.534], [1.34, 1.903, 0.598], [1.967, 3.456, 6.948], [1.123, 6.014, 1.816], [7.43, 3.331, 0.814], [1.673, 0.621, 4.508], [7.171, 3.762, 6.466], [5.151, 9.437, 1.247], [10.372, 0.894, 7.672], [8.393, 10.739, 5.274]], "In": [[8.071, 6.075, 8.48], [4.624, 1.815, 1.382], [2.332, 5.614, 4.656], [4.477, 10.613, 4.202], [4.636, 2.248, 8.57], [1.373, 9.508, 1.614], [10.215, 7.989, 3.695]], "O": [[3.559, 3.935, 6.002], [4.717, 0.487, 7.415], [0.506, 1.831, 4.356], [1.573, 4.693, 2.882], [10.578, 9.753, 2.702], [0.875, 7.793, 7.305], [4.195, 5.704, 3.813], [0.334, 8.726, 10.778], [8.318, 4.771, 1.232], [1.031, 4.301, 5.675], [10.815, 1.89, 1.542], [8.972, 9.081, 5.366], [6.336, 8.665, 0.226], [1.804, 4.848, 8.135], [0.803, 5.46, 0.203], [8.697, 7.018, 6.81], [5.839, 0.092, 1.117], [2.709, 2.001, 7.665], [3.723, 9.395, 5.834], [7.153, 2.858, 10.1], [6.06, 6.523, 1.899], [3.658, 5.455, 0.344], [2.628, 10.326, 8.555], [6.466, 5.245, 7.108], [1.205, 2.87, 10.089], [7.101, 0.168, 8.831], [3.25, 1.125, 5.28], [8.938, 8.198, 9.136], [6.554, 3.284, 4.899], [5.68, 8.766, 7.829], [1.159, 7.422, 4.515], [2.401, 10.554, 3.245], [9.149, 0.917, 6.379], [8.39, 6.924, 3.959], [9.554, 5.003, 9.393], [0.27, 2.456, 7.279], [3.536, 6.758, 6.775], [10.447, 6.366, 2.373], [4.968, 9.025, 2.931], [9.461, 1.726, 8.973], [7.909, 1.974, 1.749], [8.781, 7.441, 0.695], [6.597, 2.46, 7.572], [10.657, 10.218, 8.156], [2.125, 7.483, 1.797], [2.675, 2.45, 1.579], [8.946, 10.319, 0.32], [5.082, 1.509, 3.414], [8.372, 0.49, 3.723], [4.282, 4.204, 8.93], [1.347, 10.652, 6.026], [6.053, 7.687, 5.37], [4.188, 1.186, 10.28], [9.413, 3.617, 3.834], [3.603, 9.385, 0.352], [6.745, 6.107, 10.077], [1.667, 0.193, 0.19], [2.499, 7.453, 9.31], [5.664, 3.656, 1.151], [8.832, 3.9, 6.831], [6.702, 10.599, 5.852]], "Zn": [[3.097, 7.293, 0.09], [1.22, 9.019, 8.983], [5.495, 7.161, 3.598], [4.565, 5.171, 2.033], [1.731, 8.731, 5.76], [8.849, 5.286, 3.083], [7.802, 2.383, 3.652], [4.569, 2.766, 4.798], [10.22, 3.368, 5.613], [9.92, 8.418, 7.449], [9.773, 5.704, 0.199], [9.456, 0.428, 1.979], [5.31, 4.938, 10.335], [10.543, 3.462, 9.066], [0.242, 3.187, 2.985], [7.155, 10.509, 10.7], [4.563, 5.122, 7.22], [2.306, 4.524, 10.136]]}}, "structure_relaxed_by_dft": {"cubic_cell_side_angstrom": 10.925, "positions_angstrom": {"Al": [[7.794, 7.559, 5.443], [2.934, 0.239, 6.974], [3.117, 10.739, 10.141], [2.055, 6.6, 7.869], [4.707, 8.069, 6.493], [7.734, 1.877, 8.754], [7.046, 7.04, 0.578]], "Ge": [[9.513, 8.749, 10.665], [6.091, 10.374, 7.531], [1.339, 1.896, 0.595], [1.949, 3.44, 6.933], [1.147, 5.993, 1.809], [7.421, 3.329, 0.789], [1.662, 0.627, 4.498], [7.152, 3.769, 6.44], [5.154, 9.406, 1.26], [10.367, 0.885, 7.655], [8.37, 10.719, 5.264]], "In": [[8.064, 6.052, 8.458], [4.624, 1.812, 1.38], [2.334, 5.612, 4.659], [4.486, 10.606, 4.21], [4.635, 2.249, 8.555], [1.391, 9.481, 1.621], [10.192, 7.967, 3.676]], "O": [[3.546, 3.919, 5.998], [4.702, 0.482, 7.411], [0.484, 1.835, 4.346], [1.593, 4.672, 2.883], [10.571, 9.739, 2.705], [0.863, 7.776, 7.294], [4.203, 5.668, 3.827], [0.343, 8.698, 10.766], [8.294, 4.779, 1.218], [1.021, 4.307, 5.658], [10.789, 1.899, 1.534], [8.952, 9.059, 5.355], [6.341, 8.655, 0.224], [1.79, 4.839, 8.118], [0.814, 5.431, 0.199], [8.687, 6.984, 6.782], [5.831, 0.09, 1.142], [2.702, 1.993, 7.665], [3.708, 9.394, 5.842], [7.139, 2.86, 10.052], [6.034, 6.519, 1.883], [3.648, 5.44, 0.361], [2.613, 10.304, 8.544], [6.446, 5.249, 7.101], [1.213, 2.852, 10.058], [7.09, 0.174, 8.813], [3.237, 1.125, 5.278], [8.917, 8.181, 9.118], [6.539, 3.317, 4.863], [5.647, 8.734, 7.839], [1.154, 7.412, 4.505], [2.407, 10.54, 3.238], [9.112, 0.912, 6.386], [8.352, 6.917, 3.931], [9.544, 4.998, 9.38], [0.27, 2.452, 7.25], [3.504, 6.74, 6.735], [10.441, 6.336, 2.369], [4.968, 9.006, 2.949], [9.451, 1.719, 8.957], [7.892, 1.962, 1.719], [8.772, 7.442, 0.713], [6.578, 2.453, 7.53], [10.62, 10.183, 8.157], [2.142, 7.467, 1.797], [2.675, 2.452, 1.577], [8.947, 10.319, 0.322], [5.081, 1.522, 3.411], [8.344, 0.486, 3.707], [4.261, 4.199, 8.93], [1.324, 10.647, 6.027], [6.036, 7.679, 5.374], [4.195, 1.18, 10.265], [9.381, 3.61, 3.823], [3.602, 9.366, 0.358], [6.744, 6.095, 10.055], [1.678, 0.184, 0.201], [2.525, 7.436, 9.281], [5.655, 3.65, 1.139], [8.813, 3.895, 6.836], [6.675, 10.566, 5.839]], "Zn": [[3.121, 7.283, 0.08], [1.21, 8.994, 8.969], [5.499, 7.132, 3.6], [4.557, 5.144, 2.044], [1.72, 8.725, 5.749], [8.818, 5.275, 3.069], [7.764, 2.378, 3.625], [4.553, 2.782, 4.778], [10.196, 3.379, 5.597], [9.897, 8.392, 7.427], [9.772, 5.711, 0.204], [9.453, 0.432, 1.984], [5.3, 4.943, 10.324], [10.528, 3.456, 9.064], [0.239, 3.199, 2.975], [7.151, 10.526, 10.7], [4.545, 5.112, 7.213], [2.322, 4.505, 10.112]]}}, "run_times": ["melt and quench on the learned potential PET-MAD-S 1.6 (with VASP's single points, to correct its pressure), 6 runs (99 to 104 atoms): 2,093 to 5,571 s each on 16 vCPUs (AMD EPYC, Intel Xeon).", "r²SCAN+rVV10 relaxation in VASP, 6 runs (99 to 104 atoms): 675 to 2,714 s each on 16 vCPUs (AMD EPYC, Intel Xeon).", "r²SCAN response to a field in VASP, 4 runs (99 to 104 atoms): 1,476 to 3,103 s each on 16 vCPUs (AMD EPYC, Intel Xeon).", "r²SCAN+rVV10 force constants in VASP, 4 runs (99 to 104 atoms): 1,589 to 1,900 s each on 16 vCPUs (AMD EPYC, Intel Xeon).", "r²SCAN+rVV10 elastic constants in VASP, 6 runs (99 to 104 atoms): 2,066 to 5,573 s each on 16 vCPUs (AMD EPYC, Intel Xeon).", "HSE06 levels in VASP, 4 runs (99 to 104 atoms): 231 to 422 s each on 16 vCPUs (AMD EPYC).", "r²SCAN optical spectrum in VASP, 4 runs (99 to 104 atoms): 1,080 to 2,707 s each on 16 vCPUs (AMD EPYC, Intel Xeon)."]}